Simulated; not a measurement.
{"formula": "CeIrSi", "space_group": "P2_13", "property": "Mössbauer parameters", "of": {"nucleus": "193Ir"}, "method": {"name": "r²SCAN", "program": "dft", "known_error": "These runs use the DFT code's usual PAW data, as the ground state did."}, "notes": ["The hyperfine field rests on the calculated magnetic order, leaves out its orbital and dipolar parts, which can be as large, and isn't given as a value. It has hardly been tested at this nucleus, and may be several times off.", "Spin–orbit coupling is left out, which can move the gradients at and beside Ce and Ir. In our tests it moved some heavy elements' by next to nothing, and Bi's in Bi₂Se₃ by over half.", "The gradients are those of the magnetic state, whose order, uneven filling of the orbitals or slight distortion can give a site a gradient or an asymmetry that the structure's symmetry forbids.", "The remaining notes are on the crystal's structure and ground state.", "r²SCAN leaves the 4f electron of trivalent Ce at the Fermi level, which can make an insulator a metal. A partly filled 4f shell has several states in r²SCAN, and a calculation can end in one that is up to 0.1 eV per atom above the lowest.", "r²SCAN can give a metal moments that are too large, or that the real one lacks, and can choose the wrong order."], "caution": "The crystal's structure or ground state is in some doubt; see the notes after the results.", "structure": {"cell": {"a": 6.344}, "sites": [["Ce", "4a", 0.1179, 0.1179, 0.1179], ["Ir", "4a", 0.8182, 0.8182, 0.8182], ["Si", "4a", 0.4103, 0.4103, 0.4103]], "relaxed_in": "r²SCAN", "starting_structure": "a measured one from the Crystallography Open Database"}, "values": {"sites": {"Ir": {"isomer_shift_mm_per_s": 1.72, "quadrupole_splitting_mm_per_s": 5.67, "Vzz_1e21_V_per_m2": 36.8, "asymmetry": 0.0, "Vzz_axis": "along ⟨111⟩", "contact_hyperfine_field_T": null}}}, "ground_state": {"method": "r²SCAN", "program": "dft", "energy_above_hull_meV_per_atom": 0, "magnetic_order": "antiferromagnetic", "kind_of_order_is_decided_in_this_method": false}, "notes_on_the_results": {"notes": ["The parameters are for atoms at rest. Velocities are for the γ ray of 73 keV. The splitting has the sign of eQVzz, for the ground level's tabulated quadrupole moment Q of +751 mb (Stone, IAEA, INDC(NDS)-0833, 2021).", "At Ir the calculation gives a contact hyperfine field of size 3.4 to 5.7 T.", "By Löwdin's projections in the DFT code, Ir's d orbitals hold 8.14 electrons, and dxy + dx²−y² − (dxz + dyz)/2 − dz² is −0.18, with z along the axis of Vzz. These counts move charge from anions to cations, so they compare only between sites with like neighbours, and to about 0.03 electron. A positive imbalance makes Vzz more positive, but uneven p orbitals, which aren't counted, often outweigh it.", "The isomer shift is against Ir metal, from the density at the nucleus by a straight line that is fitted to the measured shifts of 7 sites. So few sites make the known error itself unsure, and five of them are complex ions, which we calculated in salts of our own choice.", "The remaining notes are on the crystal's structure and ground state.", "The magnetic order is undecided, since the lowest states are too close to rank with confidence."]}, "run_times": {"this_property": ["r²SCAN single point with electric field gradients (24 atoms, 392 k-points, spin-polarised): 4.0 min on 16 vCPUs (Intel Xeon).", "r²SCAN single point with electric field gradients on a coarser k-mesh as a check (24 atoms, 180 k-points, spin-polarised): 5.7 min on 16 vCPUs (Intel Xeon).", "r²SCAN single point (24 atoms, 216 k-points, spin-polarised): 32 min on 16 vCPUs (AMD EPYC).", "Together these used 11 vCPU-hours."]}}